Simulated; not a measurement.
{"formula": "MgF2", "space_group": "Pbcn", "property": "band gap", "method": {"name": "HSE06, without phonons or spin–orbit coupling, but for the values that name the coupling", "program": "dft"}, "structure": {"cell": {"a": 4.582, "b": 5.554, "c": 5.045}, "sites": [["Mg", "4c", 0, 0.1565, 0.25], ["F", "8d", 0.2297, 0.1151, 0.5822]], "relaxed_in": "r²SCAN", "starting_structure": "a calculated one from the Materials Cloud three-dimensional crystals database, as copied in the data set Massive Atomic Diversity"}, "values": {"band_gap_eV": 9.66, "gap_type": "direct", "valence_top_at": "Γ", "conduction_bottom_at": "Γ", "least_direct_gap_eV": 9.66, "band_gap_with_spin_orbit_eV": 9.66}, "measured": ["Measured on MgF2 (P42/mnm): band gap 12.2 eV.", "Measured on MgF2 (P42/mnm): band gap 12.4 eV (reflectance).", "Measured on MgF2 (P42/mnm): band gap 12.0 eV.", "Measured on MgF2 (P42/mnm): optical gap 11.8 eV (single crystal)."], "ground_state": {"method": "r²SCAN", "program": "dft", "energy_above_hull_meV_per_atom": 7, "band_gap_eV": 8.27, "magnetic_order": "none"}, "notes_on_the_results": {"notes": ["Spin–orbit coupling doesn't change the gap in r²SCAN on this structure, and so is taken not to change HSE06's.", "The remaining notes are on the crystal's structure and ground state.", "The crystal lies 7 meV per atom above another structure of this formula, one from the Materials Project in space group P4_2/mnm."], "on_the_method": {"known_error": "In our tests on 19 halides to which it gave over 6 eV, HSE06 was 2 eV narrower than the measured gap on average."}}, "run_times": {"this_property": ["HSE06 single point with band energies (12 atoms, 54 k-points, bands at 7 k-points): 8 s on 16 vCPUs (AMD EPYC).", "r²SCAN+SOC single point with band energies (12 atoms, 72 k-points, with a search for the band edges over many further k-points): 5 s on 16 vCPUs (AMD EPYC).", "Together these used 3.5 vCPU-minutes.", "Of these, the runs added for a study of the band edges with spin–orbit coupling (methods run: r²SCAN+SOC) used 80 vCPU-seconds.", "A calculation may also rest on runs that weren't added for it."]}}